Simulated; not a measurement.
{"formula": "Sc2IrGa", "space_group": "P4/mmm", "property": "relaxed structure and formation energy", "method": {"name": "r²SCAN", "program": "dft", "known_error": "On alloys and other crystals with few anions or none in our tests, it missed measured formation enthalpies by 0.05 eV per atom and volumes by 1.5% on average. Its competing phases and elements may have used any of our builds. Put on one zero, their energies agreed within 0.13 meV per atom in nine of ten, but about one magnetic run in fifty ended in another state."}, "notes": ["A learned potential took the relaxation's first steps, and DFT finished it. No distortion of lower symmetry was looked for, except any that an order of spins or orbitals brings, so the crystal may be unstable against one.", "The values with spin–orbit coupling rest on a further run, with no atom moved. All the others leave it out.", "The hull is built from a list of measured and predicted phases of these elements, in the same method. Most of those were relaxed by a learned potential and then loosely by DFT, which in a few left the potential's cell as it was.", "In our tests the cohesive energies of 22 transition metals missed by 0.4 eV per atom on average, and a compound carries its elements' errors in proportion.", "The states at the Fermi level are averaged over about 0.1 eV.", "The formation energy is relative to hcp Sc (ferromagnetic in r²SCAN, unlike the real metal; the moments lower that metal by about 40 meV per Sc atom), fcc Ir and α-Ga."], "structure": {"cell": {"a": 4.654, "c": 3.224}, "sites": [["Sc", "2e", 0, 0.5, 0.5], ["Ir", "1a", 0, 0, 0], ["Ga", "1c", 0.5, 0.5, 0]], "relaxed_in": "r²SCAN", "before_relaxation": {"source": "a calculated one from the Alexandria database", "space_group": "P4/mmm", "cell": {"a": 4.671, "c": 3.255}, "sites": [["Sc", "2e", 0, 0.5, 0.5], ["Ir", "1a", 0, 0, 0], ["Ga", "1c", 0.5, 0.5, 0]]}}, "values": {"formation_energy_eV_per_atom": -0.88, "energy_above_hull_meV_per_atom": 22, "cohesive_energy_eV_per_atom": 5.39, "band_gap_eV": 0.0, "states_at_fermi_level_per_eV_per_atom": 0.4, "unenhanced_sommerfeld_coefficient_mJ_per_K2_per_mol_of_atoms": 0.95, "density_g_per_cm3": 8.37, "volume_Å3_per_atom": 17.46, "magnetic_order": "none", "formation_energy_with_spin_orbit_eV_per_atom": -0.873, "band_gap_with_spin_orbit_eV": 0.0, "states_at_fermi_level_with_spin_orbit_per_eV_per_atom": 0.4, "dimensions_of_bonding": 3, "is_polar": false, "nearest_neighbours_Å": {"Sc–Ga": 2.83, "Sc–Ir": 2.83}, "neighbours": {"Sc": "4 Ir at 2.83 Å, 4 Ga at 2.83 Å and 6 Sc (2 at 3.22 and 4 at 3.29 Å)", "Ir": "8 Sc at 2.83 Å, 2 Ir at 3.22 Å and 4 Ga at 3.29 Å", "Ga": "8 Sc at 2.83 Å, 2 Ga at 3.22 Å and 4 Ir at 3.29 Å"}, "lowest_mixture_of_other_formulas": [{"formula": "ScGa", "space_group": "Cmcm", "share_of_atoms": 0.5, "formation_energy_eV_per_atom": -0.683, "structure_is_from": "the Materials Project"}, {"formula": "ScIr", "space_group": "Pm-3m", "share_of_atoms": 0.5, "formation_energy_eV_per_atom": -1.122, "structure_is_from": "the Materials Project"}], "energy_above_that_mixture_meV_per_atom": 22}, "notes_on_the_results": {"notes": ["Another structure of this formula, one from OQMD in space group P4/mmm too but with its atoms arranged differently, lies 7 meV per atom below the crystal. That structure has a formation energy of −0.888 eV per atom and 17.7 Å³ per atom, and is listed with 4 atoms in its primitive cell. On its own mesh of k-points, that structure's gap is zero in r²SCAN.", "No lower state came from starting with parallel or opposed spins."]}, "run_times": {"relaxation_and_ground_state": ["The learned potential PET-MAD, first guess at the structure, which DFT may not use (4 atoms): 11 s on 4 vCPUs (AMD EPYC).", "r²SCAN single point, 11 runs: from 5 s (4 atoms, 512 k-points, light settings) to 19 s (8 atoms, 224 k-points, spin-polarised, light settings) on 4 vCPUs (AMD EPYC), summing to 1.9 min.", "r²SCAN relaxation (4 atoms, 512 k-points, 7 steps): 13 s on 4 vCPUs (AMD EPYC).", "r²SCAN relaxation (4 atoms, 2,800 k-points, 4 steps): 9 s on 16 vCPUs (AMD EPYC).", "r²SCAN single point with band energies (4 atoms, 576 k-points, bands at 282 k-points): 10 s on 4 vCPUs (AMD EPYC).", "r²SCAN single point with density of states (4 atoms, 2,000 k-points): 16 s on 4 vCPUs (AMD EPYC).", "r²SCAN+SOC single point with density of states (4 atoms, 2,000 k-points): 20 s on 16 vCPUs (AMD EPYC).", "Together these used 19 vCPU-minutes."]}}